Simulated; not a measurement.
{"material": "amorphous Al₆₈Hf₁₇Si₁₅ oxide", "family": "optical oxide films and glasses", "design": {"base": "Al", "second": "Si", "second_percent": 15, "third": "Hf", "third_percent": 17, "fourth": null, "fourth_percent": 0}, "nominal_atomic_percent": {"Al": 25.56, "Hf": 6.39, "O": 62.41, "Si": 5.64}, "method": "One cell of this glass, which learned potentials quenched from the melt and DFT then relaxed. One cell's values scatter about the glass's. Springs kept the hot anions from pairing. So fast a quench leaves more disorder than a real glass has, and the composition may really crystallise or unmix. VASP then calculated the cells in r²SCAN+rVV10 at one k-point, without spin. A cell counts as relaxed if no force is over 0.15 eV/Å. A learned potential proposes how the ions follow a strain or a field, and directions in which it slides are pinned. That can leave one cell's modulus a fifth too high. The moduli are Voigt's averages, an upper bound. Neighbours are counted within 1.32 times the cation's usual distance to its three nearest anions, and their means are over the cations. The mean bond length averages each kind of bond's median. The formation energy is from the elements' crystals and molecules, whose runs had their own cutoff and k-meshes, with no correction. The electrons' responses are plain r²SCAN's. The spectrum is of independent electrons on a finer mesh, with the empty bands raised by HSE06's shift. Tauc's line is fitted where α is 30,000 to 200,000 per cm, and no gap is given where it ends well below the cells' lowest transitions. The index is at 633 nm, from ε∞ in a finite field, with that spectrum's dispersion.", "check_against_measurements": {"summary": "Against measurements on dense films and bulk glasses of oxides and oxynitrides, this method's mean error, and its root-mean-square error in a change, were: density 1% low and 5% (45 cases); Young's modulus 18% low and 21% (29 cases); index 1% high and 3% (34 cases); dielectric constant κ 3% low and 37% (76 cases); Tauc gap 13% low and 23% (31 cases, and 1 with no value). Over amorphous materials of all sorts, they were 1% high and 2% for 50 bond lengths, and 1% high and 13% for 53 coordination numbers. No formation energy or thermal conductivity was compared.", "properties": {"density": {"bar": "met", "least_change_taken_as_resolved": "12%"}, "Young's modulus": {"bar": "missed, with an error in a change of 21% (23% among films), against a bar of 11% and 64% for predicting no change", "least_change_taken_as_resolved": "26%"}, "refractive index": {"bar": "missed, with an error in a change of 4.1% among films, against a bar of 3.5% and 19% for predicting no change", "least_change_taken_as_resolved": "7%"}, "dielectric constant κ": {"bar": "missed, with an error in a change of 37% (45% among films), against a bar of 15% and 90% for predicting no change", "least_change_taken_as_resolved": "57%"}, "Tauc gap": {"bar": "missed, with an error in a change of 23%, against a bar of 9% and 39% for predicting no change", "least_change_taken_as_resolved": "26%"}, "mean bond length": {"bar": "missed, with an error in a change of 2.7% among films, against a bar of 2% and 22% for predicting no change", "least_change_taken_as_resolved": "4%"}, "mean coordination number": {"bar": "missed, with an error in a change of 13% (15% among films), against a bar of 10% and 69% for predicting no change", "least_change_taken_as_resolved": "17%"}}}, "atoms_in_the_cell": {"Al": 26, "Hf": 7, "O": 63, "Si": 5}, "density_g_per_cm3": 4.396, "youngs_modulus_gpa": 149.566, "mean_coordination": 4.868, "mean_bond_length_angstrom": 1.873, "formation_energy_ev_per_atom": -3.261, "bulk_modulus_gpa": 112.178, "shear_modulus_gpa": 58.526, "failures": [], "structure_from_the_learned_potential": {"cubic_cell_side_angstrom": 10.554, "positions_angstrom": {"Al": [[5.726, 1.27, 0.539], [0.829, 5.496, 6.141], [2.784, 6.48, 7.871], [9.761, 7.42, 2.894], [8.635, 9.557, 7.764], [8.587, 4.841, 1.958], [8.503, 9.557, 4.998], [5.731, 3.937, 2.503], [8.125, 2.283, 1.262], [7.296, 1.846, 8.793], [4.489, 7.937, 9.736], [5.301, 9.21, 1.97], [1.787, 0.974, 8.07], [3.81, 4.76, 6.069], [10.303, 0.539, 10.469], [4.452, 2.045, 7.807], [8.248, 10.111, 2.242], [8.49, 2.19, 4.217], [3.628, 9.516, 7.762], [3.501, 5.077, 0.463], [2.489, 2.222, 1.215], [0.685, 5.736, 0.254], [2.183, 3.919, 8.985], [9.349, 4.091, 9.463], [4.056, 7.694, 4.442], [2.846, 10.271, 0.4]], "Hf": [[0.898, 8.851, 5.777], [9.655, 1.735, 6.991], [1.453, 2.583, 4.649], [3.961, 0.073, 4.972], [5.94, 7.598, 6.816], [9.285, 7.816, 10.267], [2.477, 5.141, 3.281]], "O": [[4.344, 9.068, 0.501], [0.866, 4.775, 4.556], [7.468, 1.421, 10.422], [6.291, 2.512, 1.689], [9.778, 10.165, 6.386], [2.855, 5.524, 9.381], [3.1, 8.005, 8.663], [5.854, 7.076, 4.696], [0.534, 4.29, 9.653], [9.12, 7.853, 8.036], [4.443, 6.107, 7.164], [7.261, 7.363, 10.473], [8.587, 3.027, 8.3], [2.985, 3.414, 0.028], [9.276, 0.867, 1.403], [1.401, 7.142, 6.641], [2.172, 4.798, 7.143], [3.158, 3.633, 4.835], [8.26, 6.37, 3.336], [3.955, 1.052, 1.073], [5.239, 1.499, 4.578], [8.818, 3.711, 0.509], [5.042, 3.3, 6.612], [8.448, 3.281, 2.855], [2.27, 8.783, 4.303], [7.492, 8.862, 3.638], [9.395, 9.729, 9.623], [2.904, 10.508, 9.175], [2.015, 5.535, 1.305], [1.079, 1.919, 6.65], [2.303, 0.848, 4.352], [9.224, 8.656, 1.687], [3.435, 7.215, 2.754], [9.767, 6.023, 1.367], [9.802, 5.445, 6.808], [8.836, 5.733, 9.223], [4.666, 9.326, 3.575], [8.456, 0.451, 3.865], [4.88, 6.36, 0.059], [6.808, 5.143, 1.541], [1.397, 0.945, 0.567], [1.831, 3.061, 2.638], [0.929, 7.086, 3.008], [3.365, 6.083, 4.897], [0.549, 7.251, 10.025], [5.553, 1.943, 9.137], [7.98, 0.638, 7.768], [6.552, 10.348, 1.546], [5.916, 4.044, 4.216], [0.139, 1.252, 8.823], [9.859, 8.438, 4.495], [1.981, 10.012, 6.955], [7.473, 8.988, 6.365], [7.276, 6.184, 7.11], [6.058, 7.493, 2.159], [7.444, 2.438, 5.619], [5.452, 8.672, 8.448], [4.209, 4.609, 2.076], [9.961, 2.402, 5.059], [1.971, 9.206, 1.569], [4.345, 0.505, 6.977], [2.839, 2.455, 8.255], [4.218, 8.68, 6.042]], "Si": [[8.756, 6.275, 7.685], [2.109, 8.163, 2.733], [5.902, 2.809, 5.253], [6.307, 6.521, 0.83], [6.968, 7.35, 3.573]]}}, "structure_relaxed_by_dft": {"cubic_cell_side_angstrom": 10.54, "positions_angstrom": {"Al": [[5.732, 1.262, 0.538], [0.824, 5.488, 6.131], [2.768, 6.476, 7.863], [9.752, 7.411, 2.889], [8.62, 9.54, 7.761], [8.588, 4.835, 1.957], [8.489, 9.545, 4.992], [5.73, 3.933, 2.498], [8.125, 2.277, 1.267], [7.287, 1.841, 8.781], [4.486, 7.924, 9.719], [5.289, 9.197, 1.971], [1.79, 0.979, 8.052], [3.799, 4.752, 6.066], [10.291, 0.538, 10.454], [4.451, 2.041, 7.804], [8.241, 10.095, 2.24], [8.466, 2.19, 4.218], [3.638, 9.507, 7.754], [3.502, 5.076, 0.467], [2.498, 2.219, 1.215], [0.697, 5.735, 0.243], [2.187, 3.914, 8.977], [9.341, 4.074, 9.45], [4.046, 7.684, 4.436], [2.842, 10.259, 0.395]], "Hf": [[0.893, 8.846, 5.772], [9.64, 1.73, 6.978], [1.44, 2.579, 4.635], [3.926, 0.059, 4.969], [5.926, 7.584, 6.807], [9.28, 7.799, 10.25], [2.472, 5.136, 3.276]], "O": [[4.336, 9.051, 0.501], [0.855, 4.767, 4.547], [7.476, 1.415, 10.407], [6.291, 2.509, 1.684], [9.77, 10.15, 6.382], [2.842, 5.526, 9.375], [3.098, 7.999, 8.645], [5.843, 7.07, 4.695], [0.536, 4.285, 9.631], [9.1, 7.835, 8.027], [4.431, 6.102, 7.157], [7.252, 7.356, 10.444], [8.57, 3.025, 8.283], [2.992, 3.413, 0.031], [9.272, 0.861, 1.406], [1.395, 7.136, 6.636], [2.168, 4.796, 7.135], [3.145, 3.624, 4.837], [8.253, 6.36, 3.329], [3.957, 1.049, 1.071], [5.193, 1.503, 4.558], [8.824, 3.703, 0.516], [5.023, 3.298, 6.608], [8.436, 3.28, 2.858], [2.276, 8.762, 4.303], [7.487, 8.849, 3.629], [9.386, 9.715, 9.603], [2.899, 10.496, 9.156], [2.016, 5.538, 1.305], [1.083, 1.93, 6.64], [2.269, 0.832, 4.332], [9.211, 8.644, 1.683], [3.439, 7.204, 2.742], [9.758, 6.026, 1.357], [9.785, 5.433, 6.801], [8.832, 5.721, 9.224], [4.663, 9.312, 3.575], [8.443, 0.451, 3.863], [4.872, 6.35, 0.058], [6.809, 5.132, 1.534], [1.401, 0.95, 0.561], [1.829, 3.066, 2.627], [0.93, 7.068, 3.009], [3.358, 6.077, 4.891], [0.565, 7.249, 9.996], [5.545, 1.939, 9.14], [7.963, 0.632, 7.754], [6.544, 10.329, 1.545], [5.901, 4.05, 4.212], [0.14, 1.244, 8.808], [9.849, 8.427, 4.489], [2.002, 10.013, 6.921], [7.464, 8.964, 6.353], [7.247, 6.156, 7.123], [6.054, 7.482, 2.153], [7.41, 2.422, 5.61], [5.447, 8.676, 8.436], [4.206, 4.604, 2.078], [9.937, 2.402, 5.056], [1.966, 9.201, 1.567], [4.35, 0.507, 6.967], [2.839, 2.456, 8.244], [4.215, 8.666, 6.037]], "Si": [[8.734, 6.257, 7.682], [2.107, 8.148, 2.727], [5.87, 2.805, 5.24], [6.305, 6.509, 0.823], [6.957, 7.338, 3.569]]}}, "run_times": ["melt and quench on the learned potential PET-MAD-S 1.6 (with VASP's single points, to correct its pressure), 6 runs (101 to 104 atoms): 3,765 to 10,303 s each on 4 vCPUs (AMD EPYC, Intel Xeon).", "r²SCAN+rVV10 relaxation in VASP, 6 runs (101 to 104 atoms): 305 to 1,709 s each on 16 vCPUs (AMD EPYC).", "r²SCAN response to a field in VASP, 4 runs (101 to 104 atoms): 900 to 1,355 s each on 16 vCPUs (AMD EPYC, Intel Xeon).", "r²SCAN+rVV10 force constants in VASP, 4 runs (101 to 104 atoms): 488 to 834 s each on 16 vCPUs (AMD EPYC).", "r²SCAN+rVV10 elastic constants in VASP, 6 runs (101 to 104 atoms): 801 to 1,165 s each on 16 vCPUs (AMD EPYC).", "HSE06 levels in VASP, 4 runs (101 to 104 atoms): 133 to 155 s each on 16 vCPUs (AMD EPYC).", "r²SCAN optical spectrum in VASP, 4 runs (101 to 104 atoms): 442 to 1,004 s each on 16 vCPUs (AMD EPYC)."]}